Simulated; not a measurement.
{"formula": "YWN3", "space_group": "C2/m", "property": "spin–orbit splittings at the band edges", "method": {"name": "r²SCAN with spin–orbit coupling", "program": "dft", "known_error": "In our tests on 11 semiconductors with no atom heavier than tellurium, r²SCAN's split-off energies were typically 5% under the measured ones (in Carrier and Wei, arXiv:cond-mat/0403409), while its gaps are usually too narrow, and its spin splittings have had only one test against measurement (Sakano et al., arXiv:1205.3005)."}, "notes": ["The bands, and so the gap, were made self-consistent with spin–orbit coupling, with no atom moved.", "The crystal has an inversion, which with time reversal keeps every level twofold, so no band's spins are split.", "Coordinates of k are in the reciprocal axes of the conventional cell."], "caution": "The crystal's structure or ground state is in some doubt; see the notes after the results.", "values": {"r²SCAN_gap_without_the_coupling_eV": 0.88, "r²SCAN_gap_with_the_coupling_eV": 0.87, "valence_top_at": "near k = (0.38, 0.15, −0.25)", "conduction_bottom_at": "near k = (0, 0.5, 0)", "valence_spin_splitting_meV": 0, "valence_spin_splitting_coefficient_α_eV_Å": 0, "conduction_spin_splitting_meV": 0, "conduction_spin_splitting_coefficient_α_eV_Å": 0}, "structure": {"cell": {"a": 13.776, "b": 3.535, "c": 5.928, "beta": 93.2}, "sites": [["Y", "4i", 0.1424, 0, 0.3755], ["W", "4i", 0.418, 0, 0.1855], ["N", "4i", 0.0349, 0, 0.72], ["N", "4i", 0.3123, 0, 0.3588], ["N", "4i", 0.3843, 0, 0.887]], "relaxed_in": "r²SCAN", "starting_structure": "a calculated one from the Alexandria database"}, "ground_state": {"method": "r²SCAN", "program": "dft", "energy_above_hull_meV_per_atom": 75, "magnetic_order": "none"}, "notes_on_the_results": {"notes": ["Without the coupling, neither edge is a threefold level that lies clear of the other bands, so no split-off energy is given.", "The remaining notes are on the crystal's structure and ground state.", "The crystal lies 75 meV per atom above another structure of this formula, one from our own calculations in space group Pnma.", "At its size, the gap in r²SCAN is typically 20 to 40% too narrow, by our tests, and can be under half the real one."]}, "run_times": {"this_property": ["r²SCAN+SOC single point with band energies (10 atoms, 135 k-points, with a search for the band edges over many further k-points): 13 s on 16 vCPUs (Intel Xeon)."]}}